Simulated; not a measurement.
{"formula": "AgZr3S6", "space_group": "R-3", "property": "electric field gradients and quadrupole couplings", "method": {"name": "r²SCAN", "program": "dft", "known_error": "In our tests on 74 crystals, 83 quadrupole couplings of various elements lay typically 10% from the measured ones, and within 25% four times in five, though small ones can be far off."}, "notes": ["The gradients are for atoms at rest. Vzz is the tensor's principal value of largest size. A coupling is the size of eQVzz/h, for the isotope's tabulated quadrupole moment Q (Stone, IAEA, INDC(NDS)-0833, 2021). A site's number counts its element's sites in the structure's order."], "caution": "Some of these results are doubtful; see the notes after them.", "values": {"sites": {"Ag": {"Vzz_1e21_V_per_m2": -0.4, "asymmetry": 0.0}, "Zr1": {"Vzz_1e21_V_per_m2": -1.82, "asymmetry": 0.0, "isotope": "91Zr", "quadrupole_coupling_size_MHz": 7.74, "highest_NQR_line_MHz": 2.32}, "Zr2": {"Vzz_1e21_V_per_m2": -1.62, "asymmetry": 0.0, "isotope": "91Zr", "quadrupole_coupling_size_MHz": 6.87, "highest_NQR_line_MHz": 2.06}, "S": {"Vzz_1e21_V_per_m2": 2.74, "asymmetry": 0.18, "Vzz_axis": "towards a neighbouring Ag", "isotope": "33S", "quadrupole_coupling_size_MHz": 4.6, "highest_NQR_line_MHz": 2.31}}}, "structure": {"cell": {"a": 6.335, "c": 19.215}, "sites": [["Ag", "3a", 0, 0, 0], ["Zr", "3b", 0, 0, 0.5], ["Zr", "6c", 0, 0, 0.1687], ["S", "18f", -0.0012, 0.3331, 0.9108]], "relaxed_in": "r²SCAN", "starting_structure": "a calculated one from the Open Quantum Materials Database"}, "ground_state": {"method": "r²SCAN", "program": "dft", "energy_above_hull_meV_per_atom": 39, "magnetic_order": "none"}, "notes_on_the_results": {"notes": ["By Löwdin's projections, S's p orbital along the axis of Vzz holds 1.54 electrons, and the two across it 1.58 each on average. These counts move charge from anions to cations, so they compare only between sites with like neighbours, and to about 0.03 electron. In our tests an imbalance of under 0.2 electron followed the gradient poorly.", "At Ag, Zr1 and Zr2, a coarser mesh of k-points may change the gradient by up to a quarter, or by 0.04 × 10²¹ V/m² where it is small."]}, "run_times": {"this_property": ["r²SCAN single point with electric field gradients, 2 runs (10 atoms): 10 s (800 k-points) and 16 s (1,960 k-points) on 16 vCPUs (AMD EPYC).", "r²SCAN single point (10 atoms, 448 k-points): 8 s on 16 vCPUs (AMD EPYC).", "Together these used 9.1 vCPU-minutes."]}}